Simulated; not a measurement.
{"title": "SiCl₂ leaving (*O)₂(*SiCl)SiCl, with its neighbour's Cl, on Si(100)-(2×1), with one Cl on each dimer atom", "sort": "elimination of a divalent product", "process": "chemical etching, by neutral molecules or atoms in a vacuum, with no ions, light or solvent", "equation": "(*O)₂(*SiCl)SiCl → the surface without it + SiCl₂(g)", "notation": "A star marks an atom that is bound to the rest of the solid, a dot a dangling bond, and (g) one molecule or atom in the gas.", "surface": "Si(100)-(2×1), with one Cl on each dimer atom. An O atom was put into each of two of the reacting atom's bonds to the solid.", "series": [{"series": "A surface atom takes its neighbour's end group and leaves with two (the surface: Si(100)-(2×1), with one Cl on each dimer atom; the site: 1; the atom's end groups: Cl; the atom's bonds to the solid: 3; the group that moves: Cl)", "what_changes": "the O atoms in its back bonds", "here": "2"}, {"series": "A surface atom takes its neighbour's end group and leaves with two (the surface: Si(100)-(2×1), with one X on each dimer atom; the site: 1; the atom's end groups: X; the atom's bonds to the solid: 3; the O atoms in its back bonds: 2; the group that moves: X)", "what_changes": "the halogen X", "here": "Cl"}], "method": {"slab": "The slab was cut from the bulk crystal, with 7 atomic layers and an H-capped back. The lowest 2 layers and their H are held. For this record DFT relaxed all but the 32 held atoms of the slab's 82 (Si₅₆H₁₆O₂Cl₈), in a periodic cell of 10.87 by 10.87 Å at 90° (1.18 nm²) that is 25 Å high. The cell's sides and the held atoms' places were set beforehand, with our DFT code, another plane-wave PAW code.", "dft": "Plane-wave PAW DFT in VASP 6.6.1, with a cutoff of 500 eV, a 2×2 mesh of k-points shifted from Γ by 0.5 and 0.5 of a step, Gaussian smearing of 0.01 eV and a dipole correction. Each gas is one molecule in a box, at the same cutoff. The PAW datasets are VASP's Cl_h, H_GW, O_GW_new and Si, whose projectors are applied in real space on slabs. Structures were converged on r²SCAN+rVV10's own forces, to 0.03 eV/Å unless a doubt says otherwise, by our optimiser, in which a learned potential only chooses the next point. Each energy is then a single point from a fresh start, with its total moment held at a whole number. Where a closed shell on a slab had orbitals that polarise easily, or a narrow gap, a start with opposed moments was tried too, and a triplet if that won, if the gap was narrow or, in r²SCAN+rVV10, if one atom had filled and empty levels close together. A molecule with a small gap was tried at other total moments. Other methods began from r²SCAN+rVV10's moments, and on a slab kept an open shell's total. The lowest state is given, and that search can miss a lower one. The values in HSE06-D3(BJ), rev-vdW-DF2 and RPBE are such single points on r²SCAN+rVV10's structures, and not those methods' own minima or saddles. RPBE has no dispersion term, so can put a state that dispersion binds, as it does a large adsorbed molecule, far too high. Short launches in RPBE start each run, seed its spins, and print the charges of r²SCAN+rVV10's orbitals, which they then hold still. Their energies and forces, of which VASP can warn, aren't used. HSE06's exact exchange is on VASP's coarser grid (PRECFOCK = Fast), which by an estimate puts about 1% of such cases off by 0.02 to 0.05 eV, or over 10% of a small value.", "search": "Paths were searched with the potential PET-MAD (PET-MAD-S 1.6, learned from r²SCAN without spin), with D3(BJ) added. From 3 choices of reacting atoms it relaxed 113 poses with the bonds half made, tried to climb from 15 of them to saddles, and drove the bonds from 10 other starts, and found 10 paths, repeats included. The choices were of these sorts: directly; with the two other neighbours drawn together; with the giver drawn towards the vacancy. 7 of the lowest paths were then tried in DFT. The record gives the lowest, preferring those without side reactions. Each saddle has a negative curvature in DFT, and was followed down on both sides. A lower path, or another reaction altogether, may exist. Beside those counts, a second search from 27 new starts, with another learned potential, offered DFT one further path. The path that is given came from it. The lowest product was also sought by a second search, from new starts.", "zero_point_terms": "They are harmonic, from the vibrations of 10 atoms at and around the reacting bonds, with all the others held. DFT's are from central differences of 0.03 Å, which soften the turning of an X–H, so that a free H₂'s or HF's reads up to about 200i cm⁻¹. "}, "known_errors": ["Against seven measured activation energies of eliminations from silanes, halodisilanes and germanes in the gas, r²SCAN+rVV10 with zero-point terms was off by 0.18 eV on average (8%), and missed our mark on the changes between like reactions (0.28 eV off, or about 100% of their mean size). On those molecules ωB97M-V (7%) and CCSD(T) (5%) met our marks. Taking SiF₂, SiCl₂, GeCl₂ or GeBr₂ out of a whole dimer on a perfect (100) terrace needed about twice the energy that their measured desorption temperatures imply (2.1 eV or 93% more, for an assumed prefactor of 10¹⁴ per second), which missed our mark, so a real face probably loses them by another route. These checks, and any counts of repeated searches, are from calculations in our DFT code, another code. The quickest 26 of 28 steps that were searched afresh in both codes had the same sort of outcome, though in one a search found only a part of the path. Their r²SCAN+rVV10 barriers and other energies differed by a mean 0.018 eV (under 2%), and by at most 0.05 eV but for two reaction energies (0.13 and 0.28 eV), whose searches probably found different products. The other 2 weren't compared.", "In a random 44 steps with a whole barrier, a harder search from another seed moved that by a mean 0.04 eV (3%), and lowered no highest saddle by over 0.05 eV, but in two it found only a barrier 0.3 or 0.5 eV (5 or 48%) higher. Of eight with a partial or stray path, it lowered one by 1.05 eV (75% of those barriers' mean). Of 11 with no barrier, it gave a saddle in one. ", "Energies are electronic ones, extrapolated to no smearing, with no zero-point, thermal or entropy terms and no spin–orbit coupling. They hold for this slab and coverage, and the slab's size wasn't varied for this case."], "doubts": ["This takes an atom from a perfect terrace, and leaves its neighbour stranded beside the vacancy. On a real face that neighbour can move away, and atoms at steps and defects can leave first, which weren't calculated.", "Some of these results are doubtful; see the notes after them."], "reacting_bonds": {"mechanism_searched": "The reacting Si atom takes Cl from a neighbour to which it's bonded, and parts from all three of its neighbours.", "site_and_mechanism": "directly", "bonds_to_form": ["Si49–Cl76"], "bonds_to_break": ["Si52–Cl76", "Si49–Si52", "Si49–O81", "Si49–O82"]}, "outcome": "Two saddles were found on the path. After that the new bonds are made, but what leaves had to be dragged off, and fell back when it was let go, so the path's end is no minimum. The path's end lies 0.36 eV above saddle 1, so the whole step needs more than its barrier. The step's largest rise is from the surface before the step to the products apart.", "values": [{"quantity": "barrier, for a part of the step", "definition": "The energy of saddle 1 less that of the surface before the step. It's the path's largest rise from a minimum to a later saddle.", "eV": {"r²SCAN+rVV10": 2.98, "HSE06-D3(BJ)": 3.12, "rev-vdW-DF2": 2.56, "RPBE": 2.79}}, {"quantity": "largest rise, with further reactions", "definition": "Each method's own largest rise from one state to a later one, between the reactants and the products, among the states that it calculated. In r²SCAN+rVV10 it's from the surface before the step to the products apart. It isn't that of the equation as written, since other bonds have changed too (in the surface after the step, Si56–O81 formed, and Si48–Si56 parted).", "eV": {"r²SCAN+rVV10": 3.62, "HSE06-D3(BJ)": 3.89, "rev-vdW-DF2": 3.03, "RPBE": 2.79}}, {"quantity": "reaction energy, with further reactions", "definition": "The energy of the products apart less that of the surface before the step. It's negative where the step releases energy. The surface after is the lowest of 4 relaxed forms. It isn't that of the equation as written, since other bonds have changed too (in the surface after the step, Si56–O81 formed, and Si48–Si56 parted).", "eV": {"r²SCAN+rVV10": 3.62, "HSE06-D3(BJ)": 3.89, "rev-vdW-DF2": 3.03, "RPBE": 2.11}}], "notes": ["Where two minima follow each other on the path, the saddle between them wasn't located. They can differ in conformation or in bonding.", "No rate is given, since the barrier or the vibrations that were calculated don't support one."], "states": {"about": "All of these are r²SCAN+rVV10's, unless a key names another method. An atom's number is its place in the cell, and a bonded neighbour is any atom within about 1.3 times the sum of the covalent radii, which at a saddle can be a mere contact. Energies count from the surface before the step, with any arriving gas far away. An imaginary wavenumber is from DFT's curvature along a direction that the optimiser's model gave, so its size is roughly a lower limit. An atom's moment is that within its Voronoi cell. A slab's gap and edges are those of the whole thin slab at its k-points, surface states and underside included, so they aren't the material's own. Those points omit Γ, so they can overstate even the slab's gap, and serve only to compare states. Where a molecule has no bound empty level, its LUMO is a state of its box. The dipole is the whole cell's, and is positive where its positive end is on top. Bader's charges are left out where their basins were doubtful, and on a slab with covalent bonds between like atoms, where their signs can mislead. Hirshfeld's are on another scale, and are usually several times smaller. ", "in_order": [{"state": "the surface before the step", "is": "a minimum", "energy_eV": 0.0, "lengths_Å": {"Si49–Cl76": 3.63, "Si52–Cl76": 2.06, "Si49–Si52": 2.4, "Si49–O81": 1.62, "Si49–O82": 1.62}, "bonded_neighbours_Å": {"Si49": "O82 1.62, O81 1.62, Cl73 2.02, Si52 2.40", "Si52": "Cl76 2.06, Si44 2.36, Si43 2.36, Si49 2.40", "Cl76": "Si52 2.06", "O81": "Si49 1.62, Si48 1.65", "O82": "Si49 1.62, Si41 1.65"}, "hirshfeld_charges_e": {"Si49": 0.37, "Si52": 0.09, "Cl76": -0.09, "O81": -0.3, "O82": -0.3}, "gap_eV": {"r²SCAN+rVV10": 1.59, "HSE06-D3(BJ)": 2.06}, "band_edges_from_the_vacuum_eV": {"r²SCAN+rVV10": {"highest_filled": -6.19, "lowest_empty": -4.6}, "HSE06-D3(BJ)": {"highest_filled": -6.56, "lowest_empty": -4.49}}, "dipole_e_Å": -0.68, "angles_deg": {"Si49–O81–Si48": 140}}, {"state": "the path's start", "is": "a minimum", "energy_eV": 0.0, "lengths_Å": {"Si49–Cl76": 3.63, "Si52–Cl76": 2.06, "Si49–Si52": 2.4, "Si49–O81": 1.62, "Si49–O82": 1.62}}, {"state": "saddle 1", "is": "a saddle", "energy_eV": 2.98, "lengths_Å": {"Si49–Cl76": 2.16, "Si52–Cl76": 2.68, "Si49–Si52": 2.27, "Si49–O81": 1.61, "Si49–O82": 2.42}, "angles_deg": {"Si52–Cl76–Si49": 55, "Si52–Si49–Cl76": 74, "O81–Si49–Cl76": 112, "O82–Si49–Cl76": 164}, "bonded_neighbours_Å": {"Si49": "O81 1.61, Cl73 2.01, Cl76 2.16, Si52 2.27", "Si52": "Si49 2.27, Si44 2.29, Si43 2.32, Cl76 2.68", "Cl76": "Si49 2.16, Si52 2.68", "O81": "Si49 1.61, Si48 1.76", "O82": "Si41 1.66, Si48 1.82"}, "hirshfeld_charges_e": {"Si49": 0.32, "Si52": 0.13, "Cl76": -0.04, "O81": -0.3, "O82": -0.29}, "gap_eV": {"r²SCAN+rVV10": 1.15, "HSE06-D3(BJ)": 1.6}, "dipole_e_Å": -0.55, "other_bonds_since_the_reactants": "Si48–O82 formed"}, {"state": "intermediate 1", "is": "a minimum", "energy_eV": 2.76, "lengths_Å": {"Si49–Cl76": 2.03, "Si52–Cl76": 3.51, "Si49–Si52": 2.36, "Si49–O81": 1.61, "Si49–O82": 2.95}, "other_bonds_since_the_reactants": "Si48–O82 formed"}, {"state": "saddle 2", "is": "a saddle", "lengths_Å": {"Si49–Cl76": 2.03, "Si52–Cl76": 3.56, "Si49–Si52": 2.35, "Si49–O81": 1.65, "Si49–O82": 2.97}, "angles_deg": {"Si52–Cl76–Si49": 39, "Si52–Si49–Cl76": 108, "O81–Si49–Cl76": 107, "O82–Si49–Cl76": 161}, "bonded_neighbours_Å": {"Si49": "O81 1.65, Cl76 2.03, Cl73 2.03, Si52 2.35", "Si52": "Si43 2.31, Si44 2.32, Si49 2.35", "Cl76": "Si49 2.03", "O81": "Si49 1.65, Si48 1.69", "O82": "Si41 1.64, Si48 1.67"}, "hirshfeld_charges_e": {"Si49": 0.31, "Si52": 0.02, "Cl76": -0.08, "O81": -0.29, "O82": -0.3}, "moments_muB": {"cell": 2.0, "Si52": 0.69, "Si56": 0.41}, "gap_eV": {"r²SCAN+rVV10": 0.68, "HSE06-D3(BJ)": 1.03}, "dipole_e_Å": -0.58, "other_bonds_since_the_reactants": "Si48–O82 formed"}, {"state": "intermediate 2", "is": "a minimum", "energy_eV": 1.54, "lengths_Å": {"Si49–Cl76": 2.02, "Si52–Cl76": 3.74, "Si49–Si52": 2.23, "Si49–O81": 3.9, "Si49–O82": 3.5}, "other_bonds_since_the_reactants": "Si48–O82 and Si56–O81 formed, and Si48–Si56 parted"}, {"state": "the path's end", "is": "no minimum, but the point to which the atoms were dragged", "energy_eV": 3.34, "lengths_Å": {"Si49–Cl76": 2.07, "Si52–Cl76": 5.37, "Si49–Si52": 3.89, "Si49–O81": 5.02, "Si49–O82": 4.76}, "other_bonds_since_the_reactants": "Si48–O82 and Si56–O81 formed, and Si48–Si56 parted"}, {"state": "the surface after the step", "is": "a minimum", "bonded_neighbours_Å": {"Si52": "Si43 2.36, Si44 2.36", "O81": "Si48 1.64, Si56 1.65", "O82": "Si48 1.66, Si41 1.68"}, "hirshfeld_charges_e": {"Si52": 0.11, "O81": -0.3, "O82": -0.29}, "gap_eV": {"r²SCAN+rVV10": 1.15, "HSE06-D3(BJ)": 1.68}, "band_edges_from_the_vacuum_eV": {"r²SCAN+rVV10": {"highest_filled": -6.15, "lowest_empty": -5.01}, "HSE06-D3(BJ)": {"highest_filled": -6.45, "lowest_empty": -4.77}}, "dipole_e_Å": -0.62, "other_bonds_since_the_reactants": "Si48–O82 and Si56–O81 formed, and Si48–Si56 parted"}, {"state": "the leaving gas", "is": "a molecule of SiCl₂", "lengths_Å": {"Si49–Cl76": 2.08}, "bonded_neighbours_Å": {"Si49": "Cl76 2.08, Cl73 2.08", "Cl76": "Si49 2.08"}, "hirshfeld_charges_e": {"Si49": 0.26, "Cl76": -0.13}, "homo_lumo_gap_eV": {"r²SCAN+rVV10": 3.3, "HSE06-D3(BJ)": 4.11}}]}, "structures": {"about": "Positions in Å of the reacting groups and the atoms that hold them, with the vacuum along +z. The minima and saddles are r²SCAN+rVV10's. The slab is periodic in its plane, so two bonded atoms may be printed a cell apart.", "the path's start": "Si41 4.30 6.91 13.71; Si43 4.00 1.44 13.75; Si44 6.72 4.16 13.74; Si48 1.24 3.84 13.75; Si49 3.42 4.73 15.68; Si52 5.06 3.10 15.04; Si56 0.35 2.03 14.89; Cl73 3.39 4.87 17.70; Cl76 5.89 2.28 16.73; O81 1.95 4.38 15.14; O82 3.64 6.19 15.03", "saddle 1": "Si41 3.94 6.63 13.61; Si43 3.98 1.33 13.73; Si44 6.88 4.17 13.66; Si48 1.65 4.18 14.03; Si49 3.66 4.20 16.06; Si52 5.11 3.13 14.66; Si56 0.36 2.25 14.84; Cl73 3.79 5.82 17.23; Cl76 4.62 2.69 17.26; O81 2.15 3.79 15.67; O82 2.85 5.53 14.20", "saddle 2": "Si41 4.01 6.72 13.55; Si43 4.02 1.31 13.77; Si44 6.70 4.13 13.74; Si48 1.82 4.34 13.88; Si49 3.46 3.88 16.34; Si52 5.14 2.93 14.98; Si56 0.42 2.06 14.91; Cl73 3.87 5.73 17.07; Cl76 3.20 2.69 17.96; O81 2.04 3.90 15.50; O82 2.87 5.62 14.00", "the surface after the step": "Si41 3.94 6.58 13.63; Si43 4.10 1.43 13.75; Si44 6.68 4.03 13.71; Si48 1.69 4.39 13.65; Si52 4.89 3.24 15.04; Si56 0.50 2.05 15.20; O81 1.02 3.59 14.92; O82 2.82 5.47 14.20"}, "notes_on_the_results": {"doubts": ["By intermediate 2, Si48–Si56 parted too. The equation doesn't show that, and the energies include it.", "By the surface after the step, Si56–O81 formed too. The equation doesn't show that, and the energies include it.", "The total spin changes between intermediate 1 and saddle 2. The crossing between the spin states wasn't calculated, and may lie higher or slow the step.", "The total spin changes between saddle 2 and intermediate 2. The crossing between the spin states wasn't calculated, and may lie higher or slow the step.", "The single point of saddle 2, whose energy is the one used, lies 0.48 eV below the run that made its structure, so the two are probably in different electronic states."]}, "run_times": ["relaxations with the learned potential PET-MAD and D3(BJ) (82 atoms): 121 s on 8 vCPUs (AMD EPYC).", "r²SCAN+rVV10 relaxation in VASP, with the learned potential PET-MAD choosing the steps (82 atoms): 512 s on 16 vCPUs (AMD EPYC).", "r²SCAN+rVV10 single point in VASP, after a rough start in RPBE, 22 runs (79 to 82 atoms): 243 to 2,958 s each on 32 vCPUs (AMD EPYC, Intel Xeon).", "search for the step's paths with the learned potential PET-MAD and D3(BJ) (82 atoms): 2,911 s on 16 vCPUs (AMD EPYC).", "starts for a second search with the learned potential PET-MAD and D3(BJ) (82 atoms): 261 s on 8 vCPUs (AMD EPYC).", "searches for saddles and their ends with a learned potential, and not DFT (82 atoms): 192 s on one shared H100.", "single points on a second search's paths with the learned potential PET-MAD and D3(BJ) (82 atoms): 34 s on 4 vCPUs (AMD EPYC).", "r²SCAN+rVV10 relaxation in VASP, with the learned potential PET-MAD choosing the steps, 6 runs (79 to 82 atoms): 343 to 549 s each on 32 vCPUs (AMD EPYC, Intel Xeon).", "r²SCAN+rVV10 search for saddles and their ends in VASP, with the learned potential PET-MAD choosing the steps, 2 runs (82 atoms): 29,958 to 33,524 s each on 32 vCPUs (AMD EPYC).", "search for the lowest product with the learned potential PET-MAD and D3(BJ) (82 atoms): 121 s on 16 vCPUs (Intel Xeon).", "first guesses at the step's saddles with the learned potential PET-MAD and D3(BJ) (82 atoms): 164 s on 16 vCPUs (Intel Xeon).", "relaxations with a learned potential, and not DFT (79 atoms): 10 s on one shared H100.", "checks of the proposed structures with the learned potential PET-MAD and D3(BJ) (82 atoms): 28 s on 8 vCPUs (AMD EPYC).", "r²SCAN+rVV10 relaxation of a molecule in VASP, with the learned potential PET-MAD choosing the steps (3 atoms): 67 s on 8 vCPUs (AMD EPYC).", "r²SCAN+rVV10 single point of a molecule in VASP, after a rough start in RPBE (3 atoms): 144 s on 8 vCPUs (AMD EPYC).", "rev-vdW-DF2 single point of a molecule in VASP, after a rough start in RPBE (3 atoms): 113 s on 8 vCPUs (Intel Xeon).", "RPBE single point of a molecule in VASP, after a rough start in RPBE (3 atoms): 52 s on 8 vCPUs (Intel Xeon).", "HSE06-D3(BJ) single point of a molecule in VASP, after a rough start in RPBE (3 atoms): 28 s on 8 vCPUs (Intel Xeon).", "rev-vdW-DF2 single point in VASP, after a rough start in RPBE, 3 runs (79 to 82 atoms): 206 to 344 s each on 16 vCPUs (AMD EPYC, Intel Xeon).", "RPBE single point in VASP, after a rough start in RPBE, 3 runs (79 to 82 atoms): 172 to 283 s each on 16 vCPUs (AMD EPYC, Intel Xeon).", "HSE06-D3(BJ) single point in VASP, after a rough start in RPBE, 4 runs (79 to 82 atoms): 755 to 1,554 s each on 32 vCPUs (AMD EPYC).", "rev-vdW-DF2 single point in VASP, after a rough start in RPBE (82 atoms): 340 s on 32 vCPUs (AMD EPYC).", "RPBE single point in VASP, after a rough start in RPBE (82 atoms): 237 s on 32 vCPUs (AMD EPYC).", "r²SCAN+rVV10 force constants by finite differences in VASP, 4 runs (79 to 82 atoms): 4,077 to 8,618 s each on 32 vCPUs (AMD EPYC).", "r²SCAN+rVV10 force constants by finite differences in VASP (3 atoms): 500 s on 8 vCPUs (Intel Xeon)."]}